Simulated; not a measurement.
{"formula": "K4La6OsI14", "space_group": "P4/mnc", "property": "Bader charges", "method": {"name": "r²SCAN+rVV10, with Bader's analysis of the density", "program": "our DFT code", "known_error": "In our tests on over 100 crystals, our DFT code's and VASP's mean charges of an element differed by 0.01 e in the median, and by about 0.3 e at most, in perchlorates, where our DFT code's match a calculation with all the electrons."}, "notes": ["Sites are numbered by element in the order of the structure's list, and are given only where an element's atoms differ by 0.05 e or more.", "A Bader charge is not an oxidation state: in a salt it's usually smaller, and in an alloy it also counts how the atoms share the space.", "Our own script averages the atoms' charges, and gives any maximum of the density on a bond between two like atoms of a non-metal or metalloid to those atoms.", "Electrons between the atoms, as in an electride, count as an atom's unless the density has a maximum there.", "The values leave out spin–orbit coupling.", "The remaining notes are on the crystal's structure and ground state.", "The ground state's band edges weren't searched for again with spin–orbit coupling, so its gap with that may be too wide. The ground state's two gaps alone don't show whether spin–orbit coupling has inverted the bands.", "Without a U, r²SCAN+rVV10 can turn an insulating oxide or halide with moments into a metal.", "r²SCAN+rVV10 can give a metal moments that are too large, or that the real one lacks, and can choose the wrong order."], "caution": "The crystal's structure or ground state is in some doubt; see the notes after the results.", "values": {"mean_charges_e": {"K": 0.85, "La": 1.58, "Os": -2.6, "I": -0.73}, "charges_of_unlike_sites_e": {"I1": -0.78, "I2": -0.7, "I3": -0.74}, "mean_basin_volumes_Å3": {"K": 23.6, "La": 24.2, "Os": 39.2, "I": 53.7}}, "structure": {"cell": {"a": 9.943, "c": 21.839}, "sites": [["K", "8g", 0.1657, 0.6657, 0.25], ["La", "4e", 0, 0, 0.129], ["La", "8h", 0.0892, 0.2751, 0], ["Os", "2a", 0, 0, 0], ["I", "4e", 0, 0, 0.2812], ["I", "8h", 0.2091, 0.5912, 0], ["I", "16i", 0.106, 0.3129, 0.1485]], "relaxed_in": "r²SCAN+rVV10", "starting_structure": "a calculated one from the Materials Project"}, "ground_state": {"method": "r²SCAN+rVV10", "program": "our DFT code", "energy_above_hull_meV_per_atom": 8, "magnetic_order": "ferromagnetic", "kind_of_order_is_decided_in_this_method": false}, "notes_on_the_results": {"notes": ["The basins leave out 4% of the cell, where the density is under 0.001 electrons per bohr³.", "The remaining notes are on the crystal's structure and ground state.", "The magnetic order is undecided, since a rougher run with opposed spins, which are slight within the atomic spheres, ended near or below parallel spins and wasn't followed up."]}, "run_times": {"this_property": ["Our DFT code, r²SCAN+rVV10 single point with Bader charges (50 atoms, 75 k-points, spin-polarised): 10 min on 16 vCPUs (Intel Xeon)."]}}